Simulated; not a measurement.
{"material": "amorphous La₂O₃", "defect": "As in place of La", "method": "These results are calculated by density functional theory, in the hybrid HSE06 unless a key names another functional. The film is modelled by 6 periodic cells, with no surface, which were chosen from 9 for a low energy and a wide gap. First the learned potential PET-MAD-S 1.6 quenched them from the melt at about 400 K/ps, with springs to keep hot anions from pairing. r²SCAN then aged each by keeping whichever of over 100 local disturbances lowered it, and r²SCAN+rVV10 relaxed it to zero stress. Plain r²SCAN then relaxed its atoms once more. Each site is a random La atom of a cell. The film only relaxes about the defect, and isn't melted or annealed with it, so an impurity that was there during growth may be bonded otherwise. Our plane-wave PAW DFT code relaxed each charge at fixed volume and spin, first in r²SCAN (500 eV) from distorted starts and from the neighbouring charges' structures, and then in HSE06 (450 eV) from the best of those, at Γ. Spin–orbit coupling and zero-point motion are left out. Charged cells have Kumagai and Oba's correction, and vertical levels that of Gake et al., both in our own code, with the film's dielectric constants from perturbation theory in r²SCAN, at Γ in one to three of its cells.", "known_error": "In our tests, mostly on vacancies, H and main-group guests in oxides and nitrides, a site's thermodynamic level in HSE06 moved by 0.05 eV in VASP at the same structures (root mean square), by 0.2 in a cell four times as large, and by 0.2 with 60% more starts, which moved a mean of six sites by 0.1. Most hardly moved, and a few by 1 eV or more. Those starts moved HSE06's vertical levels by 0.4 eV, and formation energies in both HSE06 and r²SCAN by 0.2, apart from two sites in Si₃N₄. Where we compared them, HSE06's gaps of such cells lay from about 1.5 eV under measured ones (SiO₂ and AlN) to about 1 over (Nb₂O₅), so whether a level near an edge is in a real film's gap isn't settled.", "check_against_measurements": "In HSE06, eleven vertical levels in amorphous oxides were 0.9 eV from measured absorption, photoemission and detrapping energies (root mean square), which misses our bar of 0.6, though an absorption also has the attraction that these leave out. The error in a change was 1.2 eV, against 2.1 for predicting none. HSE06's thermodynamic levels in two silicate glasses failed against redox potentials in melts: under 80% of pairs were in order, and changes were worse than predicting none. A melt compensates each charge and these cells don't, and the errors follow the defect's charge, by about 1 eV for each unit.", "definitions": "A level is the Fermi level at which two relaxed charges are equal in energy, whatever barrier lies between them. A vertical level keeps the atoms of its first charge, and has no attraction between electron and hole. Each method's edges are its own highest filled and lowest empty levels of the same cell with nothing added. They can be tail states, and they and the film's own traps can lie on the miscoordinated atoms that a fast quench leaves. U is the level at which a charge gains an electron less that at which it loses one. It is given only at sites where every carrier is on or beside the defect, and the spin on the As changes in both steps with no bond between anions made or broken, so its mean needn't be the difference of the mean levels. A carrier counts as spread if under about half of it lies in a sphere of 15 atoms' volume. So small a cell can't hold a shallow, hydrogen-like state. A state with no unpaired electron is spin-restricted. Each method has its own state of each charge, which is the lowest that it found, except that one with a spread carrier has to be 0.7 eV lower to count, and one with a carrier trapped elsewhere 0.5 eV. Charges that weren't tried can be lower, as the film itself can trap further carriers. A bond is any contact within 0.45 Å of the covalent radii's sum that no third atom bridges at over 80°. Formation energies have the Fermi level at the method's own valence edge, and exchange atoms with black As and double hcp La. They leave out what the glass itself gained, where undoing the defect shows a gain. If the As held all the change, its formal valence would be the charge plus 3. An atom's spin or share is that in its Voronoi cell.", "charges_tried": ["+2", "+1", "0", "−1"], "site": "6 of 6", "place_angstrom": [5.88, 3.0, 1.33], "bonds_of_the_La_that_was_there_in_r2scan": "O at 2.26, O at 2.36, O at 2.43, O at 2.46, O at 2.56, O at 2.77, O at 2.87 Å", "the_host_cells_atoms_by_number_of_bonds_in_r2scan": {"La": {"5": 3, "6": 23, "7": 14, "8": 2}, "O": {"3": 3, "4": 44, "5": 16}}, "structure_before_relaxing_made_from_the_r2scan_host": {"lattice_angstrom": [[11.763, 0.133, 0.508], [0.148, 12.619, -0.641], [0.507, -0.644, 12.442]], "positions_angstrom": {"La1": [4.9, 6.65, 0.11], "La2": [3.25, 6.05, 3.95], "La3": [11.26, 0.66, 9.32], "La4": [10.27, 8.8, 2.62], "La5": [2.39, 3.33, 6.77], "La6": [8.41, 4.09, 10.87], "La7": [2.24, -0.14, 11.68], "La8": [8.56, 5.63, 2.0], "La9": [11.44, 1.19, 5.77], "La10": [11.15, 10.33, 11.17], "La11": [7.39, 9.09, 0.15], "La12": [10.57, 4.49, 8.13], "La13": [5.77, 4.69, 7.75], "La14": [5.37, 11.52, 13.13], "La15": [9.02, 0.75, 11.76], "La16": [10.83, 2.67, 1.48], "La17": [8.22, 11.24, 5.18], "La18": [4.63, 0.29, 8.05], "La19": [3.09, 0.0, 4.68], "La20": [10.42, 10.08, 7.62], "La21": [5.29, 2.91, 4.64], "La22": [7.67, 7.21, 9.2], "La23": [2.41, 2.78, 2.23], "La24": [2.46, 9.59, 0.31], "La25": [1.73, 9.49, 4.25], "La26": [8.2, 12.56, 1.99], "La27": [4.46, 2.84, 10.71], "La28": [0.79, 7.15, 7.1], "La29": [11.17, 6.83, 11.3], "La30": [8.42, 7.64, 5.76], "La31": [1.03, 3.37, 10.28], "La32": [7.15, 10.84, 9.11], "La33": [8.69, 2.94, 4.54], "La34": [11.38, 5.59, 4.7], "La35": [5.13, 8.79, 6.54], "La36": [3.19, 6.36, 9.71], "La37": [1.31, 6.09, 0.81], "La38": [11.7, 11.97, 2.15], "La39": [7.97, 1.79, 7.76], "La40": [2.54, 10.24, 7.99], "La41": [5.28, 9.07, 2.79], "O42": [1.47, 4.91, 2.9], "O43": [10.33, 1.34, 3.71], "O44": [7.55, 0.8, 4.77], "O45": [3.27, 7.17, 1.8], "O46": [4.41, 1.22, 3.04], "O47": [1.11, 7.24, 4.57], "O48": [9.79, 9.48, 5.41], "O49": [9.73, 9.42, 0.28], "O50": [0.74, 4.85, 6.16], "O51": [6.69, 0.79, 0.65], "O52": [1.86, 7.25, 11.5], "O53": [3.02, 7.94, 7.86], "O54": [6.02, 2.31, 9.01], "O55": [9.95, 2.95, 6.5], "O56": [3.56, 10.74, 2.41], "O57": [0.97, 1.09, 1.41], "O58": [6.95, 3.37, 6.25], "O59": [11.13, 8.57, 9.47], "O60": [6.77, 7.31, 1.73], "O61": [8.06, 9.31, 7.71], "O62": [3.36, 11.28, 6.01], "O63": [6.32, 3.8, 12.03], "O64": [1.75, 2.03, 4.67], "O65": [10.68, 6.77, 1.2], "O66": [4.11, 1.57, 6.24], "O67": [8.5, 3.43, 0.53], "O68": [10.13, 4.22, 3.13], "O69": [8.18, 4.81, 8.68], "O70": [12.67, 11.51, 9.62], "O71": [6.72, 9.39, 4.86], "O72": [3.74, 2.07, 0.28], "O73": [3.93, 10.87, 11.56], "O74": [0.88, 9.51, 6.49], "O75": [3.46, 4.86, 11.63], "O76": [0.66, 9.4, 2.09], "O77": [10.22, 12.44, 6.68], "O78": [3.91, 8.33, 4.59], "O79": [7.13, 3.88, 3.13], "O80": [4.99, 10.53, 8.24], "O81": [4.28, 4.15, 2.76], "O82": [9.38, 6.87, 3.82], "O83": [7.45, 9.13, 10.51], "O84": [1.0, 11.84, 3.81], "O85": [10.2, 6.61, 6.96], "O86": [9.74, 0.25, 0.97], "O87": [6.65, 10.83, 1.75], "O88": [8.63, 6.46, 11.32], "O89": [9.62, 11.54, 9.63], "O90": [4.85, 8.98, 0.29], "O91": [0.86, 3.81, 0.19], "O92": [3.5, 4.12, 8.79], "O93": [6.42, 6.92, 7.04], "O94": [0.72, 11.12, -0.45], "O95": [9.54, 11.03, 2.99], "O96": [9.22, 2.01, 9.71], "O97": [11.63, 1.48, 11.48], "O98": [3.16, 1.04, 9.76], "O99": [0.98, 5.73, 9.03], "O100": [10.74, 4.51, 10.67], "O101": [6.94, -0.33, 7.74], "O102": [5.66, 6.17, 9.94], "O103": [4.16, 4.63, 5.79], "O104": [12.28, 2.61, 8.56], "As105": [5.88, 3.0, 1.33]}}, "gap_in_hse06_ev": 4.62, "gap_in_r2scan_ev": 3.64, "levels": [{"charges": "+2/+1", "above_valence_edge_in_hse06_ev": 3.26, "below_conduction_edge_in_hse06_ev": 1.36, "above_valence_edge_in_r2scan_ev": 2.29}, {"charges": "+1/0", "above_valence_edge_in_hse06_ev": 1.52, "below_conduction_edge_in_hse06_ev": 3.11, "above_valence_edge_in_r2scan_ev": 0.79}, {"charges": "0/−1", "above_valence_edge_in_hse06_ev": 4.01, "below_conduction_edge_in_hse06_ev": 0.62, "above_valence_edge_in_r2scan_ev": 3.13}, {"charges": "+2/0", "above_valence_edge_in_hse06_ev": 2.39, "below_conduction_edge_in_hse06_ev": 2.23, "above_valence_edge_in_r2scan_ev": 1.54}], "vertical_levels": [{"from_charge": "+1", "to_charge": "+2", "above_valence_edge_in_hse06_ev": 0.92, "below_conduction_edge_in_hse06_ev": 3.71}, {"from_charge": "+1", "to_charge": "0", "above_valence_edge_in_hse06_ev": 3.66, "below_conduction_edge_in_hse06_ev": 0.96}, {"from_charge": "0", "to_charge": "+1", "above_valence_edge_in_hse06_ev": -0.05, "below_conduction_edge_in_hse06_ev": 4.67, "notes_on_hse06": ["Here it lies within the valence band."]}, {"from_charge": "−1", "to_charge": "0", "above_valence_edge_in_hse06_ev": 1.54, "below_conduction_edge_in_hse06_ev": 3.08}], "u_by_charge_in_hse06_ev": {"+1": -1.74, "0": 2.49}, "states_in_hse06": [{"charge": "+2", "unpaired_electrons": 0, "lowest_of_the_charges_tried_at_fermi_levels": "below 2.39 eV", "formation_energy_in_r2scan_ev": 1.38, "correction_included_in_hse06_ev": 0.06, "bonds_of_the_added_As": "O at 1.67, O at 1.69, O at 1.70, O at 1.70 Å", "unpaired_electrons_tried_in_either_method": [0], "starts": {"HSE06": 1, "r²SCAN": 14}, "largest_force_ev_per_angstrom": 0.027, "relaxed_positions_of_atoms_that_moved_over_0.15_angstrom": {"La1": [4.68, 6.38, 0.66], "La2": [3.13, 5.99, 4.29], "La3": [11.27, 0.8, 9.56], "La4": [10.09, 8.99, 2.49], "La5": [2.53, 3.11, 6.79], "La6": [8.65, 4.25, 10.87], "La7": [2.04, -0.26, 11.75], "La8": [8.74, 5.81, 1.87], "La9": [11.49, 1.37, 5.86], "La10": [10.84, 10.49, 11.17], "La11": [6.97, 9.05, -0.19], "La12": [10.67, 4.34, 8.02], "La13": [6.19, 4.87, 7.39], "La14": [5.34, 11.92, 12.81], "La15": [8.35, 0.89, 11.62], "La16": [10.68, 2.7, 1.29], "La17": [8.18, 11.46, 4.97], "La19": [2.99, -0.2, 4.71], "La20": [10.51, 10.42, 7.4], "La21": [5.41, 2.39, 4.61], "La22": [8.67, 7.35, 8.95], "La25": [1.63, 9.35, 4.2], "La26": [8.0, 12.2, 1.5], "La27": [4.72, 2.77, 10.74], "La28": [0.91, 7.06, 7.19], "La29": [11.4, 6.85, 11.25], "La30": [8.58, 7.91, 5.65], "La31": [1.31, 3.52, 10.41], "La33": [8.71, 2.81, 4.32], "La34": [11.34, 5.43, 4.78], "La35": [5.21, 8.79, 6.68], "La36": [3.52, 6.53, 10.02], "La37": [1.16, 6.19, 1.02], "La38": [11.62, 12.07, 2.29], "La39": [7.98, 1.58, 7.97], "La41": [5.27, 9.08, 3.01], "O42": [1.55, 4.79, 2.99], "O44": [7.28, 0.76, 4.22], "O45": [3.24, 7.15, 2.18], "O46": [4.04, 1.09, 3.04], "O47": [1.13, 7.13, 4.67], "O48": [9.87, 9.74, 5.23], "O49": [9.12, 9.94, 0.35], "O50": [1.05, 4.86, 6.26], "O51": [6.63, -0.4, -0.35], "O52": [1.81, 7.22, 11.67], "O53": [3.18, 7.93, 8.0], "O54": [6.45, 1.43, 9.81], "O55": [10.23, 3.45, 5.92], "O56": [3.33, 10.37, 2.68], "O58": [7.1, 2.99, 6.24], "O59": [10.88, 8.45, 9.58], "O60": [6.58, 7.45, 1.65], "O61": [8.5, 9.41, 7.65], "O62": [3.33, 11.29, 6.16], "O63": [7.6, 3.43, 15.25], "O65": [10.6, 7.05, 1.13], "O66": [4.21, 1.35, 6.18], "O67": [8.76, 3.65, 0.35], "O68": [10.03, 4.31, 3.04], "O72": [3.37, 1.83, 0.02], "O73": [3.76, 10.78, 11.77], "O75": [3.4, 4.69, 11.74], "O76": [0.51, 9.36, 2.12], "O77": [9.97, 12.73, 6.54], "O78": [3.96, 8.19, 4.86], "O79": [6.4, 1.9, 1.3], "O81": [4.57, 3.92, 2.26], "O82": [9.47, 6.99, 3.75], "O83": [7.23, 8.72, 10.03], "O86": [9.44, 0.53, 0.66], "O87": [6.21, 10.68, 1.51], "O88": [8.83, 6.54, 11.26], "O89": [9.58, 11.79, 9.47], "O90": [4.31, 8.22, -0.51], "O91": [0.43, 4.25, 0.18], "O92": [5.01, 4.74, 9.31], "O93": [6.72, 7.07, 7.0], "O94": [0.44, 11.13, -0.38], "O95": [9.44, 11.22, 2.9], "O96": [9.37, 2.18, 9.73], "O97": [12.16, 1.57, 11.48], "O98": [3.19, 2.04, 9.17], "O99": [1.46, 5.73, 9.2], "O100": [10.9, 4.66, 10.43], "O101": [6.83, -0.36, 7.52], "O102": [6.59, 3.69, 12.52], "O103": [4.34, 4.34, 5.69], "O104": [12.14, 2.39, 8.07], "As105": [6.08, 3.52, 1.58]}}, {"charge": "+1", "unpaired_electrons": 1, "carriers": "on or beside the defect", "formation_energy_in_r2scan_ev": 3.67, "correction_included_in_hse06_ev": -0.04, "bonds_of_the_added_As": "O at 1.73, O at 1.76, O at 1.84, O at 1.96 Å", "atoms_with_most_spin": [{"atom": "As105", "spin": 0.33}, {"atom": "O102", "spin": 0.25, "from_the_added_atom_angstrom": 2.0, "bonds": "As at 1.96, La at 2.46, La at 2.58, La at 2.61 Å"}, {"atom": "O63", "spin": 0.2, "from_the_added_atom_angstrom": 1.8, "bonds": "As at 1.84, La at 2.40, La at 2.60, La at 2.67 Å"}], "other_minima": [{"uncorrected_energy_over_this_in_hse06_ev": 0.84, "unpaired_electrons": 1, "carriers": "some trapped elsewhere in the film"}], "unpaired_electrons_tried_in_either_method": [1], "starts": {"HSE06": 2, "r²SCAN": 28}, "largest_force_ev_per_angstrom": 0.023, "relaxed_positions_of_atoms_that_moved_over_0.15_angstrom": {"La1": [4.71, 6.31, 0.55], "La2": [3.15, 6.03, 4.2], "La3": [11.24, 0.81, 9.55], "La4": [10.15, 8.94, 2.48], "La5": [2.62, 3.24, 6.8], "La6": [8.61, 4.24, 10.92], "La8": [8.72, 5.71, 2.0], "La9": [11.56, 1.38, 5.89], "La10": [10.87, 10.54, 11.17], "La11": [7.09, 9.05, -0.17], "La12": [10.72, 4.39, 8.1], "La13": [6.09, 4.8, 7.36], "La14": [5.35, 11.92, 12.85], "La15": [8.28, 0.93, 11.67], "La16": [10.69, 2.67, 1.34], "La17": [8.2, 11.39, 4.97], "La18": [4.66, 0.11, 8.06], "La19": [3.02, -0.14, 4.72], "La20": [10.49, 10.39, 7.49], "La21": [5.42, 2.46, 4.51], "La22": [8.57, 7.34, 8.93], "La26": [7.98, 12.33, 1.59], "La27": [4.65, 2.6, 10.73], "La30": [8.57, 7.89, 5.66], "La31": [1.22, 3.49, 10.43], "La33": [8.74, 2.78, 4.45], "La34": [11.37, 5.43, 4.8], "La36": [3.35, 6.44, 9.95], "La37": [1.17, 6.17, 0.98], "La38": [11.67, 12.07, 2.26], "La39": [7.98, 1.54, 7.99], "La41": [5.27, 9.08, 2.96], "O44": [7.31, 0.75, 4.29], "O45": [3.26, 7.14, 2.08], "O46": [4.05, 1.11, 3.05], "O48": [9.86, 9.73, 5.25], "O49": [9.35, 9.63, 0.21], "O50": [1.08, 4.9, 6.23], "O51": [6.64, -0.37, -0.29], "O52": [1.74, 7.2, 11.62], "O54": [6.42, 1.27, 9.77], "O55": [10.29, 3.44, 6.05], "O56": [3.37, 10.42, 2.6], "O58": [7.07, 2.98, 6.29], "O59": [10.83, 8.51, 9.49], "O60": [6.56, 7.46, 1.59], "O61": [8.45, 9.4, 7.64], "O63": [7.59, 3.31, 15.62], "O64": [1.87, 2.05, 4.82], "O65": [10.6, 6.94, 1.17], "O66": [4.22, 1.41, 6.21], "O67": [8.72, 3.71, 0.49], "O70": [12.53, 11.46, 9.55], "O72": [3.41, 1.82, 0.1], "O73": [3.81, 10.8, 11.74], "O75": [3.37, 4.65, 11.63], "O77": [10.08, 12.77, 6.64], "O78": [3.94, 8.21, 4.79], "O79": [6.44, 2.0, 1.37], "O81": [4.63, 4.0, 2.18], "O82": [9.49, 6.97, 3.8], "O83": [7.25, 8.75, 10.08], "O86": [9.42, 0.54, 0.71], "O87": [6.31, 10.68, 1.53], "O88": [8.78, 6.54, 11.2], "O89": [9.52, 11.8, 9.5], "O90": [4.2, 8.1, -0.67], "O91": [0.53, 4.14, 0.24], "O92": [4.34, 4.3, 8.8], "O93": [6.67, 7.04, 7.02], "O94": [0.49, 11.15, -0.44], "O95": [9.46, 11.18, 2.8], "O96": [9.33, 2.19, 9.77], "O97": [12.07, 1.56, 11.51], "O98": [3.16, 1.22, 9.61], "O99": [1.27, 5.77, 9.13], "O100": [10.89, 4.63, 10.56], "O101": [6.92, -0.44, 7.51], "O102": [6.45, 3.53, 12.12], "O103": [4.36, 4.39, 5.57], "O104": [12.26, 2.54, 8.29], "As105": [6.25, 3.7, 1.55]}}, {"charge": "0", "unpaired_electrons": 0, "carriers": "on or beside the defect", "lowest_of_the_charges_tried_at_fermi_levels": "above 2.39 eV and below 4.01 eV", "formation_energy_in_r2scan_ev": 4.47, "bonds_of_the_added_As": "O at 1.76, O at 1.77, O at 1.79, La at 3.21 Å", "other_minima": [{"uncorrected_energy_over_this_in_hse06_ev": 0.2, "unpaired_electrons": 0}], "unpaired_electrons_tried_in_either_method": [0, 2], "starts": {"HSE06": 2, "r²SCAN": 53}, "largest_force_ev_per_angstrom": 0.02, "relaxed_positions_of_atoms_that_moved_over_0.15_angstrom": {"La1": [4.77, 6.3, 0.41], "La2": [3.18, 5.95, 4.14], "La3": [11.22, 0.81, 9.56], "La4": [10.13, 8.94, 2.5], "La5": [2.62, 3.26, 6.87], "La6": [8.51, 4.29, 10.88], "La8": [8.71, 5.71, 1.95], "La9": [11.56, 1.39, 5.91], "La10": [10.86, 10.56, 11.19], "La11": [7.1, 9.08, -0.17], "La13": [6.05, 4.77, 7.45], "La14": [5.35, 11.97, 12.86], "La15": [8.29, 0.94, 11.72], "La16": [10.66, 2.68, 1.33], "La17": [8.2, 11.36, 5.01], "La18": [4.63, 0.09, 8.1], "La19": [3.0, -0.2, 4.75], "La20": [10.5, 10.36, 7.53], "La21": [5.39, 2.42, 4.6], "La22": [8.56, 7.37, 8.93], "La23": [2.41, 2.62, 2.32], "La25": [1.67, 9.35, 4.18], "La26": [7.95, 12.32, 1.63], "La27": [4.63, 2.65, 10.72], "La30": [8.56, 7.85, 5.67], "La31": [1.16, 3.53, 10.43], "La33": [8.72, 2.78, 4.48], "La34": [11.36, 5.41, 4.77], "La36": [3.31, 6.45, 9.96], "La37": [1.18, 6.19, 0.96], "La38": [11.64, 12.08, 2.27], "La39": [7.97, 1.5, 8.03], "La41": [5.26, 9.02, 2.95], "O44": [7.31, 0.73, 4.35], "O45": [3.28, 7.07, 2.06], "O46": [4.06, 1.01, 3.11], "O48": [9.86, 9.68, 5.26], "O49": [9.32, 9.69, 0.25], "O50": [1.07, 4.89, 6.21], "O51": [6.65, -0.38, -0.24], "O52": [1.72, 7.25, 11.59], "O53": [3.12, 7.94, 7.99], "O54": [6.41, 1.23, 9.82], "O55": [10.28, 3.44, 6.03], "O56": [3.35, 10.35, 2.63], "O57": [0.84, 1.19, 1.38], "O58": [7.04, 2.98, 6.37], "O59": [10.78, 8.57, 9.5], "O60": [6.58, 7.43, 1.56], "O61": [8.41, 9.41, 7.63], "O62": [3.39, 11.13, 6.1], "O63": [7.58, 3.34, 15.66], "O65": [10.56, 6.99, 1.16], "O66": [4.15, 1.39, 6.26], "O67": [8.66, 3.71, 0.44], "O70": [12.49, 11.44, 9.52], "O72": [3.41, 1.88, 0.16], "O73": [3.8, 10.83, 11.76], "O75": [3.21, 4.67, 11.64], "O77": [10.07, 12.75, 6.65], "O78": [3.95, 8.14, 4.78], "O79": [6.39, 2.0, 1.47], "O81": [4.54, 3.88, 2.57], "O83": [7.22, 8.77, 10.09], "O86": [9.4, 0.55, 0.75], "O87": [6.29, 10.66, 1.57], "O88": [8.8, 6.6, 11.18], "O89": [9.51, 11.81, 9.52], "O90": [4.14, 8.16, -0.67], "O91": [0.31, 4.26, 0.17], "O92": [4.09, 4.17, 8.7], "O93": [6.63, 7.0, 7.05], "O94": [0.48, 11.17, -0.43], "O95": [9.44, 11.18, 2.84], "O96": [9.29, 2.17, 9.79], "O97": [12.06, 1.55, 11.53], "O99": [1.24, 5.83, 9.12], "O100": [10.87, 4.67, 10.49], "O101": [6.89, -0.46, 7.53], "O102": [6.2, 4.28, 11.18], "O103": [4.38, 4.38, 5.66], "O104": [12.22, 2.52, 8.27], "As105": [6.12, 3.72, 1.75]}}, {"charge": "−1", "unpaired_electrons": 1, "carriers": "on or beside the defect", "lowest_of_the_charges_tried_at_fermi_levels": "above 4.01 eV", "formation_energy_in_r2scan_ev": 7.6, "correction_included_in_hse06_ev": 0.18, "bonds_of_the_added_As": "O at 1.75, O at 1.76, La at 3.17, La at 3.30 Å", "atoms_with_most_spin": [{"atom": "As105", "spin": 0.59}], "other_minima": [{"uncorrected_energy_over_this_in_hse06_ev": 0.18, "unpaired_electrons": 1}], "unpaired_electrons_tried_in_either_method": [1], "starts": {"HSE06": 2, "r²SCAN": 41}, "largest_force_ev_per_angstrom": 0.021, "relaxed_positions_of_atoms_that_moved_over_0.15_angstrom": {"La1": [4.66, 6.03, 0.93], "La2": [2.96, 5.95, 4.26], "La3": [11.31, 0.78, 9.48], "La4": [10.38, 8.84, 2.98], "La5": [2.55, 3.33, 6.84], "La6": [8.29, 4.19, 10.82], "La8": [8.58, 5.77, 1.93], "La9": [11.59, 1.3, 5.86], "La11": [6.8, 8.83, -0.14], "La12": [10.57, 4.41, 8.0], "La13": [6.0, 4.6, 7.84], "La14": [5.41, 12.01, 12.88], "La15": [8.76, 0.82, 11.73], "La16": [10.82, 2.92, 1.29], "La17": [8.15, 11.34, 5.0], "La18": [4.78, 0.27, 8.01], "La20": [10.57, 10.31, 7.47], "La22": [8.56, 7.28, 9.04], "La26": [8.12, 11.87, 1.48], "La27": [4.65, 2.76, 10.73], "La28": [0.93, 7.13, 7.53], "La29": [11.24, 6.68, 11.43], "La30": [8.4, 7.79, 5.79], "La31": [1.2, 3.6, 10.22], "La33": [8.66, 2.62, 4.31], "La34": [11.19, 5.56, 4.73], "La35": [5.09, 8.52, 6.85], "La36": [3.59, 6.33, 10.27], "La37": [1.08, 6.34, 1.13], "La38": [11.69, 12.14, 2.14], "La41": [5.2, 8.98, 3.07], "O42": [1.25, 4.73, 2.89], "O43": [10.51, 1.38, 3.86], "O44": [7.48, 0.51, 4.23], "O45": [3.24, 7.28, 2.26], "O46": [4.17, 1.24, 3.08], "O47": [0.47, 7.38, 3.64], "O48": [9.81, 9.6, 5.32], "O49": [8.92, 10.05, 0.15], "O50": [1.15, 5.23, 6.06], "O51": [6.49, 0.05, -0.51], "O52": [1.82, 7.23, 11.75], "O53": [3.17, 7.94, 8.2], "O54": [6.17, 2.21, 8.98], "O55": [9.93, 2.97, 6.28], "O56": [3.45, 10.44, 2.79], "O57": [0.89, 1.33, 1.31], "O58": [7.01, 3.17, 6.08], "O59": [10.93, 8.3, 9.62], "O60": [6.53, 7.26, 1.76], "O61": [8.51, 9.31, 7.76], "O62": [3.28, 11.49, 6.15], "O63": [6.52, 3.35, 12.57], "O64": [1.87, 2.11, 4.74], "O65": [10.42, 7.16, 1.34], "O67": [8.78, 3.66, 0.32], "O68": [9.93, 4.27, 3.12], "O69": [8.3, 4.67, 8.54], "O70": [12.6, 11.45, 9.48], "O72": [3.49, 1.9, 0.21], "O73": [3.9, 10.85, 11.82], "O74": [0.96, 9.31, 6.52], "O75": [3.36, 4.6, 11.98], "O76": [0.66, 9.66, 1.99], "O77": [10.36, 12.58, 6.73], "O78": [3.77, 8.18, 4.95], "O79": [7.03, 3.82, 2.76], "O81": [4.12, 4.47, 2.91], "O82": [9.22, 6.86, 3.91], "O83": [7.18, 8.72, 10.1], "O86": [9.6, 0.44, 0.84], "O87": [6.18, 10.55, 1.46], "O90": [4.32, 8.07, -0.36], "O91": [0.03, 4.71, -0.11], "O92": [3.39, 3.93, 8.99], "O93": [6.66, 6.9, 7.28], "O94": [0.6, 11.18, -0.5], "O97": [12.13, 1.61, 11.48], "O98": [3.42, 0.85, 9.76], "O99": [1.27, 5.86, 9.37], "O100": [10.68, 4.7, 10.27], "O101": [7.11, -0.34, 7.63], "O102": [5.83, 4.96, 10.18], "O104": [12.28, 2.64, 8.36], "As105": [6.39, 2.87, 1.43]}}]}